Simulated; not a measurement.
{"formula": "MnAuZn2", "space_group": "Fm-3m", "property": "magnetocrystalline anisotropy and orbital moments", "method": {"name": "r²SCAN with spin–orbit coupling, by second variation with a local stand-in for r²SCAN's exchange–correlation kernel in the spins' response", "program": "dft", "known_error": "We haven't tested its orbital moments against measurements."}, "notes": ["Orbital moments are means over a site's atoms, within atomic spheres, in second variation, and positive where parallel to the atom's spin.", "The finest k-mesh has 729 points, with 46 empty bands and a smearing of 0.1 eV.", "The remaining notes are on the crystal's structure and ground state.", "r²SCAN can give a metal moments that are too large, or that the real one lacks, and can choose the wrong order."], "values": {"anisotropy_constant_MJ_per_m3": null, "spin_magnetisation_T": 0.8, "orbital_moments_μB": {"spins along a": {"Mn": 0.021, "Au": 0.022}}}, "structure": {"cell": {"a": 6.2}, "sites": [["Mn", "4a", 0, 0, 0], ["Au", "4b", 0.5, 0.5, 0.5], ["Zn", "8c", 0.25, 0.25, 0.25]], "relaxed_in": "r²SCAN", "starting_structure": "a calculated one from the Open Quantum Materials Database"}, "ground_state": {"method": "r²SCAN", "program": "dft", "energy_above_hull_meV_per_atom": 36, "magnetic_order": "ferromagnetic"}, "notes_on_the_results": {"notes": ["Spin–orbit coupling is added to the collinear state by second variation. In r²SCAN the spin moments within atomic spheres are Mn 4.03, Au 0.05 μB.", "The crystal and its order are cubic, so to second order in the coupling no direction is favoured. The fourth-order constant that is left isn't calculated. In a metal it is usually some hundredths of a MJ/m³, but can be much more where an atom has a large orbital moment."]}, "run_times": {"this_property": ["r²SCAN single point with force-theorem magnetic anisotropy (4 atoms, 9×9×9 k-mesh, spin-polarised): 15 s on 4 vCPUs (AMD EPYC)."]}}